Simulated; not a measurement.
{"subject": "A step of wet etching: the Si–O bond of Si(OSiH₃)(OH)F–OSiH₃, attacked in water by HF₂⁻, with 3 further water molecules", "context": "The cluster is a free molecule that stands for one site of SiO₂, with no lattice to hold it. The etchant is met in buffered and dilute HF. Clusters and etchants are crossed systematically, so this needn't be a workable etch, and one step's rate isn't a film's etch rate.", "cluster_smiles": "O[Si:1](F)(O[SiH3])[O:2][SiH3]", "etchant_smiles": "[F-:3].F", "numbered_atoms": "1 is the centre, 2 leaves it, and 3 or an atom like it attacks. Protons on N, O, S and halogens are free to move, so the names are of the starting forms.", "total_charge": -1, "method": {"search": "A learned potential (OrbMol-v2), with a correction for the solvent that we fitted to DFT, searched at random for the complexes, intermediates and saddles, with protons passing directly or by way of the other molecules. It kept only paths on which the named etchant breaks the named bond, though a water may bind the centre too, and which leave the cluster's other bonds whole. So an attack by another of the molecules, on another bond or on a capping group may be faster. Most of that search ran on a quicker network that we taught to copy the potential, which then refined the lowest. All structures are closed shells, so no path by way of radicals, or of the solid's own electrons and holes, was searched.", "structures_and_vibrations": "B3LYP-D4 in PySCF, in a C-PCM continuum of water with SMD's radii (but at least 2 Å for metals), then converged the lowest candidates, followed each saddle downhill to both its ends by relaxations in short steps, and gave the vibrations, by differences of its forces. Its basis is def2-SVP on H to F, and def2-TZVP on heavier atoms without the main groups' f functions, with diffuse functions on N, chalcogens and halogens. Every structure, vibration and energy here is from DFT or beyond. ", "energies": "Final energies are single points by PySCF, in the def2-TZVPD basis with density fitting, in SMD's continuum of water at 25 °C, with SMD18's radii for Br and I and at least 2 Å for each metal. Elements past Kr have def2's scalar-relativistic core potentials, and there is no other relativity, no spin–orbit coupling and no counterpoise correction. The second continuum is C-PCM, with 1.2 times the van der Waals radii (1.32 Å for H, and at least 2.4 Å for metals) and no surface tensions. The values in a vacuum are on the same structures. There most ions with two or more negative charges don't bind their last electrons, which only the basis holds in. CCSD(T) is a composite estimate of its basis limit in a vacuum, with ωB97M-V's solvation energy added: Hartree–Fock in quadruple zeta, MP2's correlation extrapolated from triple and quadruple zeta (both by PySCF), and Psi4's DLPNO-CCSD(T) less its local MP2 in triple zeta, with its normal cut-offs, but for a tight one on pairs and looser ones on triples. The bases are jun-cc-pV(n+d)Z for H, B to F and Al to Cl, cc-pwCVnZ for the d block, and aug-cc-pwCVnZ less its highest diffuse shell for the heavier p block, with core potentials from Cu on. The d block's outer cores and the heavier p block's d shells are correlated, and other cores are frozen. On 14 small reactions of ours, the local approximation was 0.014 eV (0.6% of their mean size) from canonical CCSD(T) on average, and at most 0.04 eV (3%), and bound every complex a little too weakly.", "charges_and_bond_orders": "Charges, Wiberg's bond orders (both in intrinsic atomic orbitals) and frontier levels are ωB97M-V's in SMD. Atoms are numbered by their lines in that point's own structure, and angles are in degrees.", "free_energies": "A free energy adds to each method's energy the zero-point and thermal terms of a rigid rotor and harmonic oscillator, with Grimme's free-rotor entropy for soft modes, at 1 mol/L. Each state is the lowest arrangement that was found for it, with no symmetry number or entropy of conformers, so values are for one bond. Changes of conformer and of hydrogen bonds, the moves of protons away from an intermediate's centre or within the reactants' and products' complexes, and a metal's uptake of water are all taken to be fast.", "barriers_and_rates": "The barrier is the largest rise in free energy along the path, from the separate reactants, their complex, or any intermediate that is reached before that rise's top. B3LYP-D4, with estimated thermal terms, judges which minima off the path are so reached. But where such a minimum seemed deep enough to raise the barrier, and its way in lay within about 30 kJ/mol of that top, ωB97M-V at 25 °C settles it for all methods. Every method's barrier is along the path that is lowest by ωB97M-V, which needn't be its own lowest. Rates are Eyring's, with no tunnelling or recrossing. The continuum is that of pure water at 25 °C at every temperature, which is a rough stand-in for a hot or concentrated bath, and its own entropy is counted in the energy. Bringing molecules together costs a gas's entropy here, so a barrier from the separate reactants probably grows too fast with temperature, by roughly 15 kJ/mol in 100 K, and these rates give no reliable activation energy."}, "known_errors": "These calculations missed their check against measurements, in every method. On 31 measured rates of molecules in water, ωB97M-V's barriers are 13 kJ/mol (17%) off on average, which is over a hundredfold in rate. It orders 49 of 53 clearly different pairs of molecules' rates rightly, but its differences are about as far off as the measured ones are large. Against 19 etch rates of Si, Ge and their compounds, each taken as one site's barrier, it's 27 kJ/mol (30%) off, and orders only 16 of 21 clear pairs rightly, so it doesn't predict selectivities. Its 22 activation energies are 30 kJ/mol (51%) too low on average. No molecule tested an oxidation, fluoride's attack on Si, or any bond of Si or Ge but Si–O, and nothing tested HfO₂, ZrO₂, a low-k film or any III–V compound but AlN. For Si–O bonds, ωB97M-V's barriers are 13 kJ/mol (19%) too high on average for four methylsiloxanes with H₃O⁺ and OH⁻, but 30 (30%) too low against six etch rates of silica. In our own tests, three new searches in place of the one, with an earlier and less thorough way of following them up, moved 102 barriers by 4 kJ/mol (6%) on average, 13 of them by over 10, and by at most 26. Converging and vibrating the structures again in a triple-zeta basis on every atom moved 21 smaller cases' barriers by 1.2 kJ/mol (1.4%) on average, and by at most 4. The forces leave out the grid's response. Adding it, on a finer grid, moved 34 structures' free energies by 0.3 kJ/mol on average (0.4% of a typical barrier), and by at most 3.", "separate_reactants": {"about": "The zero of every level is the cluster alone at 1 mol/L, and the etchant together with its waters at 1 mol/L, each in the continuum. The etchant's waters are arranged as in a further search, for forms with fewer hydrogen bonds, whose softer vibrations lower the free energy. ", "cluster": {"centre": "Si2", "centre's_charge": 2.02, "centre's_neighbours": [{"atoms": "Si2–O6", "group": "O(Si), which leaves", "length_ang": 1.603, "bond_order": 0.75, "charge": -1.02, "hydrogen_bonds_accepted": 0}, {"atoms": "Si2–O1", "group": "OH", "length_ang": 1.622, "bond_order": 0.77, "charge": -0.91, "hydrogen_bonds_accepted": 0, "angle_from_the_leaving_atom": 109}, {"atoms": "Si2–F3", "group": "F", "length_ang": 1.608, "bond_order": 0.62, "charge": -0.58, "hydrogen_bonds_accepted": 0, "angle_from_the_leaving_atom": 107}, {"atoms": "Si2–O4", "group": "O(Si)", "length_ang": 1.606, "bond_order": 0.75, "charge": -1.02, "hydrogen_bonds_accepted": 0, "angle_from_the_leaving_atom": 113}], "highest_filled_eV": -11.228, "lowest_empty_eV": 0.647}, "etchant_with_its_waters": {"molecules": "HF₂⁻ + 3 H₂O", "highest_filled_eV": -11.33, "imaginary_modes_counted_as_real_per_cm": ["52i"]}}, "mechanism": "associative: the centre takes a new group, and the bond breaks afterwards", "lowest_path_found": [{"point": "the reactants' complex", "molecules": "Si₃H₇O₃F + HF₂⁻ + 3 H₂O", "free_energy_at_25_C_kJ_per_mol": {"ωB97M-V": 27.0, "PBE0-D3(BJ)": 22.7, "r²SCAN-D4": 15.5, "LC-ωPBE-D3(BJ)": 30.3, "CCSD(T)": 35.7, "ωB97M-V in C-PCM": 22.2}, "energy_without_thermal_terms_by_ωB97M-V_kJ_per_mol": -48.1, "centre": "Si2", "centre's_charge": 2.0, "centre's_neighbours": [{"atoms": "Si2–O6", "group": "O(Si), which leaves", "length_ang": 1.61, "bond_order": 0.74, "charge": -1.02, "hydrogen_bonds_accepted": 0}, {"atoms": "Si2–O1", "group": "OH", "length_ang": 1.607, "bond_order": 0.82, "charge": -0.94, "hydrogen_bonds_accepted": 0, "angle_from_the_leaving_atom": 113}, {"atoms": "Si2–F3", "group": "F", "length_ang": 1.613, "bond_order": 0.61, "charge": -0.59, "hydrogen_bonds_accepted": 0, "angle_from_the_leaving_atom": 108}, {"atoms": "Si2–O4", "group": "O(Si)", "length_ang": 1.613, "bond_order": 0.74, "charge": -1.02, "hydrogen_bonds_accepted": 0, "angle_from_the_leaving_atom": 111}]}, {"point": "saddle 1", "what": "Between the two ends of its descents, Si2–F9 forms, H20 moves from F9 to O10 and H21 moves from O10 to F8.", "unstable_mode_per_cm": "159i", "that_mode_mostly_changes": ["Si2–F9"], "free_energy_at_25_C_kJ_per_mol": {"ωB97M-V": 44.1, "PBE0-D3(BJ)": 45.7, "r²SCAN-D4": 31.1, "LC-ωPBE-D3(BJ)": 51.0, "CCSD(T)": 61.8, "ωB97M-V in C-PCM": 43.0}, "energy_without_thermal_terms_by_ωB97M-V_kJ_per_mol": -42.7, "centre": "Si2", "centre's_charge": 1.96, "centre's_neighbours": [{"atoms": "Si2–O6", "group": "O(Si), which leaves", "length_ang": 1.628, "bond_order": 0.73, "charge": -1.01, "hydrogen_bonds_accepted": 0}, {"atoms": "Si2–O1", "group": "OH", "length_ang": 1.632, "bond_order": 0.75, "charge": -0.91, "hydrogen_bonds_accepted": 1, "angle_from_the_leaving_atom": 117}, {"atoms": "Si2–F3", "group": "F", "length_ang": 1.643, "bond_order": 0.57, "charge": -0.62, "hydrogen_bonds_accepted": 0, "angle_from_the_leaving_atom": 98}, {"atoms": "Si2–O4", "group": "O(Si)", "length_ang": 1.628, "bond_order": 0.73, "charge": -1.01, "hydrogen_bonds_accepted": 0, "angle_from_the_leaving_atom": 119}, {"atoms": "Si2–F9", "group": "F", "length_ang": 2.295, "bond_order": 0.16, "charge": -0.65, "hydrogen_bonds_accepted": 1, "angle_from_the_leaving_atom": 80}], "other_changing_bonds": [{"atoms": "F8–H21", "length_ang": 1.211, "bond_order": 0.35}, {"atoms": "F9–H20", "length_ang": 1.428, "bond_order": 0.2}, {"atoms": "O10–H20", "length_ang": 1.035, "bond_order": 0.64}, {"atoms": "O10–H21", "length_ang": 1.144, "bond_order": 0.49}]}, {"point": "intermediate 1", "what": "an adduct", "molecules": "Si₃H₇O₃F₂⁻ + HF + 3 H₂O", "free_energy_at_25_C_kJ_per_mol": {"ωB97M-V": 18.0, "PBE0-D3(BJ)": 22.7, "r²SCAN-D4": 10.3, "LC-ωPBE-D3(BJ)": 26.9, "CCSD(T)": 25.6, "ωB97M-V in C-PCM": 17.4}, "energy_without_thermal_terms_by_ωB97M-V_kJ_per_mol": -69.1, "centre": "Si2", "centre's_charge": 1.94, "centre's_neighbours": [{"atoms": "Si2–O6", "group": "O(Si), which leaves", "length_ang": 1.68, "bond_order": 0.64, "charge": -1.01, "hydrogen_bonds_accepted": 1}, {"atoms": "Si2–O1", "group": "OH", "length_ang": 1.679, "bond_order": 0.69, "charge": -0.88, "hydrogen_bonds_accepted": 1, "angle_from_the_leaving_atom": 119}, {"atoms": "Si2–F3", "group": "F", "length_ang": 1.72, "bond_order": 0.49, "charge": -0.64, "hydrogen_bonds_accepted": 0, "angle_from_the_leaving_atom": 91}, {"atoms": "Si2–O4", "group": "O(Si)", "length_ang": 1.66, "bond_order": 0.69, "charge": -1.02, "hydrogen_bonds_accepted": 0, "angle_from_the_leaving_atom": 119}, {"atoms": "Si2–F9", "group": "F", "length_ang": 1.731, "bond_order": 0.46, "charge": -0.62, "hydrogen_bonds_accepted": 1, "angle_from_the_leaving_atom": 89}]}, {"point": "saddle 2", "what": "Between the two ends of its descents, Si2–O6 breaks and H20 moves from F8 to O6.", "unstable_mode_per_cm": "147i", "that_mode_mostly_changes": ["Si2–O6"], "free_energy_at_25_C_kJ_per_mol": {"ωB97M-V": 51.9, "PBE0-D3(BJ)": 56.6, "r²SCAN-D4": 43.5, "LC-ωPBE-D3(BJ)": 62.4, "CCSD(T)": 60.9, "ωB97M-V in C-PCM": 48.4}, "energy_without_thermal_terms_by_ωB97M-V_kJ_per_mol": -32.1, "centre": "Si2", "centre's_charge": 2.0, "centre's_neighbours": [{"atoms": "Si2–O6", "group": "OH(Si), which leaves", "length_ang": 2.305, "bond_order": 0.2, "charge": -0.89, "hydrogen_bonds_accepted": 0}, {"atoms": "Si2–O1", "group": "OH", "length_ang": 1.614, "bond_order": 0.8, "charge": -0.91, "hydrogen_bonds_accepted": 1, "angle_from_the_leaving_atom": 86}, {"atoms": "Si2–F3", "group": "F", "length_ang": 1.64, "bond_order": 0.58, "charge": -0.61, "hydrogen_bonds_accepted": 0, "angle_from_the_leaving_atom": 176}, {"atoms": "Si2–O4", "group": "O(Si)", "length_ang": 1.621, "bond_order": 0.72, "charge": -1.01, "hydrogen_bonds_accepted": 0, "angle_from_the_leaving_atom": 79}, {"atoms": "Si2–F9", "group": "F", "length_ang": 1.609, "bond_order": 0.62, "charge": -0.58, "hydrogen_bonds_accepted": 0, "angle_from_the_leaving_atom": 80}], "other_changing_bonds": [{"atoms": "O6–H20", "length_ang": 1.025, "bond_order": 0.65}, {"atoms": "F8–H20", "length_ang": 1.457, "bond_order": 0.18}]}, {"point": "the products' complex", "molecules": "Si₂H₄O₂F₃⁻ + SiH₄O + 3 H₂O", "free_energy_at_25_C_kJ_per_mol": {"ωB97M-V": 6.1, "PBE0-D3(BJ)": 14.0, "r²SCAN-D4": 0.2, "LC-ωPBE-D3(BJ)": 20.2, "CCSD(T)": 12.0, "ωB97M-V in C-PCM": 5.2}, "energy_without_thermal_terms_by_ωB97M-V_kJ_per_mol": -83.5, "centre": "Si2", "centre's_charge": 1.98, "centre's_neighbours": [{"atoms": "Si2–O6", "group": "OH(Si), which leaves", "length_ang": 3.779, "bond_order": 0, "charge": -0.91, "hydrogen_bonds_accepted": 1}, {"atoms": "Si2–O1", "group": "OH", "length_ang": 1.663, "bond_order": 0.71, "charge": -0.9, "hydrogen_bonds_accepted": 1}, {"atoms": "Si2–F3", "group": "F", "length_ang": 1.717, "bond_order": 0.49, "charge": -0.63, "hydrogen_bonds_accepted": 0}, {"atoms": "Si2–O4", "group": "O(Si)", "length_ang": 1.661, "bond_order": 0.67, "charge": -1.03, "hydrogen_bonds_accepted": 0}, {"atoms": "Si2–F8", "group": "F", "length_ang": 1.721, "bond_order": 0.48, "charge": -0.63, "hydrogen_bonds_accepted": 1}, {"atoms": "Si2–F9", "group": "F", "length_ang": 1.643, "bond_order": 0.59, "charge": -0.6, "hydrogen_bonds_accepted": 0}]}], "barrier": {"at_25_C_kJ_per_mol": {"ωB97M-V": 51.9, "PBE0-D3(BJ)": 56.6, "r²SCAN-D4": 43.5, "LC-ωPBE-D3(BJ)": 62.4, "CCSD(T)": 61.8, "ωB97M-V in C-PCM": 48.4}, "range_over_the_methods_kJ_per_mol": 18.9, "that_range_as_percent_of_ωB97M-V's_barrier": 36, "by_ωB97M-V_it_runs": "from the separate reactants to saddle 2", "its_parts_by_ωB97M-V_kJ_per_mol": {"energy_in_a_vacuum": -77.1, "the_continuum": 45.0, "zero_point_energy": 16.8, "thermal_enthalpy": -7.8, "minus_T_times_entropy": 74.9}, "the_same_rise_by_the_structures'_B3LYP-D4_kJ_per_mol": 60.4}, "rates": [{"celsius": 25, "barrier_by_ωB97M-V_kJ_per_mol": 51.9, "log10_of_the_rate_per_second_with_1_mol_per_L_of_etchant": {"ωB97M-V": 3.7, "PBE0-D3(BJ)": 2.9, "r²SCAN-D4": 5.2, "LC-ωPBE-D3(BJ)": 1.9, "CCSD(T)": 2.0, "ωB97M-V in C-PCM": 4.3}, "log10_of_the_dilute_rate_constant_from_the_separate_reactants_by_ωB97M-V_L_per_mol_s": 3.7}, {"celsius": 80, "barrier_by_ωB97M-V_kJ_per_mol": 64.7, "log10_of_the_rate_per_second_with_1_mol_per_L_of_etchant": {"ωB97M-V": 3.3, "PBE0-D3(BJ)": 2.6, "r²SCAN-D4": 4.5, "LC-ωPBE-D3(BJ)": 1.7, "CCSD(T)": 1.6, "ωB97M-V in C-PCM": 3.8}}], "net_reaction": {"about": "That bond's reaction with the neutral reagent, between separate molecules in the continuum with no explicit water, each at 1 mol/L but for water, which is pure. Against eight measured equilibria, ωB97M-V's net reactions are 28 kJ/mol (109%) too favourable for the four in which HF replaces a borate's OH, and 6 (47%) off on average for the rest. Against the NBS tables (Wagman et al., J. Phys. Chem. Ref. Data 11, Suppl. 2, 1982), ωB97M-V in SMD hydrates a lone HF 14 kJ/mol (43%) too weakly, and a water 4 kJ/mol (16%) too strongly, which by itself makes the side with HF too high.", "smiles": "F + O[Si](F)(O[SiH3])O[SiH3] >> O[SiH3] + O[Si](F)(F)O[SiH3]", "free_energy_at_25_C_kJ_per_mol": {"ωB97M-V": -22.4, "PBE0-D3(BJ)": -20.1, "r²SCAN-D4": -25.7, "LC-ωPBE-D3(BJ)": -18.1, "CCSD(T)": -21.5, "ωB97M-V in C-PCM": -19.5}, "energy_without_thermal_terms_by_ωB97M-V_kJ_per_mol": -17.9}, "other_saddles_or_held_points": {"about": "These are the structures' own B3LYP-D4 energies, with no thermal terms, above the reactants' complex. None is on the paths above.", "list": [{"between": ["intermediate 1", "an adduct"], "is_a_saddle": true, "energy_kJ_per_mol": 23.2, "changing_bonds_ang": ["O–H 1.20", "F–H 1.15"]}, {"between": ["an adduct", "an adduct"], "is_a_saddle": true, "energy_kJ_per_mol": 25.6, "changing_bonds_ang": ["O–H 1.28", "O–H 1.14"]}, {"between": ["the products' complex", "an adduct"], "is_a_saddle": true, "energy_kJ_per_mol": 27.3, "changing_bonds_ang": ["Si–O 2.82"]}, {"between": ["an adduct", "an adduct"], "is_a_saddle": true, "energy_kJ_per_mol": 31.3, "changing_bonds_ang": ["O–H 1.43", "O–H 1.21", "O–H 1.07", "O–H 1.21"]}, {"between": ["intermediate 1", "an adduct"], "is_a_saddle": true, "energy_kJ_per_mol": 55.6, "changing_bonds_ang": ["Si–F 2.14", "F–H 1.14", "O–H 1.21"]}]}, "starts_in_the_search": 9081, "series": ["Si(OSiH₃)–OSiH₃, with OH or F on the centre, in which what changes is the number of F groups on the centre", "Si(OSiH₃)(OH)F–OSiH₃ with each etchant"], "structures_ang": {"the separate cluster": ["O -0.036 1.935 1.683", "Si -0.696 0.693 0.876", "F -2.232 0.541 1.327", "O 0.033 -0.699 1.204", "Si 0.593 -2.206 0.819", "O -0.705 1.048 -0.687", "Si 0.006 1.162 -2.175", "H 0.151 1.854 2.631", "H -0.295 -3.216 1.436", "H 1.966 -2.336 1.355", "H 0.599 -2.362 -0.654", "H 0.377 2.574 -2.418", "H -0.974 0.709 -3.186", "H 1.213 0.304 -2.208"], "the reactants' complex": ["O 2.410 0.731 -0.661", "Si 0.983 1.206 -1.225", "F 1.301 2.481 -2.162", "O 0.283 0.096 -2.163", "Si -1.072 -0.493 -2.900", "O -0.020 1.692 -0.063", "Si -1.282 2.545 0.564", "F -1.531 -1.609 0.081", "F -1.608 -0.392 2.010", "O 2.401 -1.117 1.167", "O 0.779 0.056 3.058", "O 0.774 -2.883 -0.149", "H 2.443 0.011 0.052", "H -1.066 -1.968 -2.815", "H -2.289 0.075 -2.280", "H -1.022 -0.088 -4.327", "H -1.265 3.910 -0.019", "H -2.563 1.888 0.222", "H -1.112 2.635 2.029", "H 0.925 1.014 3.040", "H 1.835 -1.813 0.749", "H 1.840 -0.722 1.880", "H -1.570 -0.993 1.038", "H -0.126 -0.071 2.677", "H -0.112 -2.445 -0.076", "H 0.664 -3.747 0.275"], "saddle 1": ["O -0.196 -1.715 -0.408", "Si -1.469 -0.976 0.296", "F -2.565 -2.198 0.219", "O -1.433 -0.772 1.911", "Si -0.669 0.218 2.995", "O -2.285 0.104 -0.609", "Si -2.185 1.705 -1.009", "F 3.643 0.107 -0.377", "F -0.048 0.819 0.453", "O 1.695 1.087 -1.265", "O 0.644 -0.777 -2.875", "O 2.192 -1.772 0.757", "H 0.703 -1.664 0.031", "H -1.139 -0.259 4.323", "H -1.071 1.634 2.859", "H 0.803 0.064 2.963", "H -2.195 2.584 0.181", "H -1.030 2.000 -1.883", "H -3.421 1.976 -1.787", "H 0.977 1.007 -0.524", "H 2.657 0.629 -0.850", "H 1.364 0.475 -1.981", "H 0.240 -1.200 -2.082", "H -0.104 -0.461 -3.404", "H 2.100 -1.535 1.692", "H 2.793 -1.080 0.375"], "intermediate 1": ["O 1.022 1.072 -1.798", "Si 1.279 0.259 -0.351", "F 2.469 1.411 0.112", "O 2.393 -0.963 -0.211", "Si 2.380 -2.594 -0.432", "O 0.340 0.647 0.987", "Si 0.730 1.429 2.394", "F -3.801 -0.639 0.586", "F 0.060 -0.861 -0.856", "O -1.627 1.532 -2.391", "O -1.644 -2.451 0.640", "O -2.289 1.177 0.202", "H 1.570 1.864 -1.899", "H 1.414 -3.257 0.478", "H 3.745 -3.084 -0.121", "H 2.052 -2.950 -1.835", "H 0.939 2.880 2.175", "H 1.938 0.835 3.014", "H -0.428 1.245 3.302", "H -0.656 1.397 -2.266", "H -3.154 0.154 0.407", "H -1.717 2.446 -2.700", "H -1.013 -1.894 0.143", "H -2.459 -1.916 0.662", "H -2.149 1.340 -0.771", "H -1.396 0.922 0.532"], "saddle 2": ["O -1.143 -0.043 -0.977", "Si -0.894 -1.043 0.265", "F -2.347 -1.802 0.249", "O 0.095 -2.321 0.134", "Si 0.132 -3.964 -0.048", "O 1.157 -0.009 0.458", "Si 2.564 -0.775 0.029", "F 1.094 2.466 0.569", "F -1.022 -0.422 1.744", "O -3.022 2.042 -0.251", "O -1.216 3.088 1.595", "O 0.417 1.903 -1.875", "H -0.479 0.633 -1.301", "H -0.436 -4.614 1.157", "H 1.550 -4.351 -0.214", "H -0.647 -4.357 -1.245", "H 2.466 -1.349 -1.334", "H 2.886 -1.850 0.994", "H 3.651 0.237 0.048", "H 1.153 1.011 0.557", "H -2.411 2.451 0.406", "H -2.504 1.294 -0.604", "H -0.314 2.887 1.218", "H -1.247 4.052 1.678", "H 0.696 2.271 -0.993", "H -0.177 2.566 -2.258"], "the products' complex": ["O -1.317 -0.686 -0.869", "Si -1.805 0.723 -0.131", "F -1.712 0.007 1.427", "O -0.705 1.895 0.285", "Si 0.271 2.146 1.588", "O 0.159 -2.401 0.687", "Si -0.047 -2.591 2.318", "F -1.993 1.447 -1.681", "F -3.398 1.015 0.139", "O 2.326 -1.232 -0.323", "O 0.926 -0.332 -2.463", "O 0.325 2.398 -2.815", "H -0.940 -1.355 -0.251", "H -0.515 2.397 2.821", "H 1.180 0.997 1.811", "H 1.083 3.350 1.289", "H 0.391 -1.395 3.077", "H -1.484 -2.858 2.548", "H 0.741 -3.756 2.802", "H 1.923 -0.853 -1.149", "H 3.014 -1.842 -0.630", "H 0.148 2.638 -3.737", "H 0.889 0.631 -2.655", "H 0.074 -0.500 -1.998", "H 1.019 -2.019 0.346", "H -0.553 2.175 -2.439"]}, "run_times": ["search by a learned potential (OrbMol-v2) plus a model of solvation (26 atoms): 737 s on 32 vCPUs (AMD EPYC).", "convergence of saddles, with the descents to their ends, by B3LYP-D4 in C-PCM water, in PySCF, 8 runs (26 atoms): 269 to 2,208 s each on 8 vCPUs (AMD EPYC, Intel Xeon).", "relaxation of the lowest candidates by B3LYP-D4 in C-PCM water, in PySCF, 3 runs (26 atoms): 364 to 711 s each on 8 vCPUs (AMD EPYC).", "vibrations by B3LYP-D4 in C-PCM water, in PySCF, 6 runs (14 to 26 atoms): 130 to 1,319 s each on 16 vCPUs (AMD EPYC, Intel Xeon).", "search by a learned potential (OrbMol-v2) plus a model of solvation, 2 runs (12 to 14 atoms): 109 to 333 s each on 16 vCPUs (AMD EPYC).", "relaxation of the lowest candidates by B3LYP-D4 in C-PCM water, in PySCF, 5 runs (2 to 14 atoms): 12 to 327 s each on 4 vCPUs (AMD EPYC).", "vibrations by B3LYP-D4 in C-PCM water, in PySCF, 4 runs (2 to 12 atoms): 7 to 189 s each on 4 vCPUs (AMD EPYC, Intel Xeon).", "search by a learned potential (OrbMol-v2) plus a model of solvation, 3 runs (2 to 10 atoms): 11 to 237 s each on 4 vCPUs (AMD EPYC, Intel Xeon).", "def2-TZVPD single points in PySCF, in four functionals in SMD water, and in ωB97M-V also in C-PCM and a vacuum, 10 runs (2 to 26 atoms): 11 to 1,093 s each on 4 vCPUs (AMD EPYC, Intel Xeon)."]}